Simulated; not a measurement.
{"formula": "MgS", "space_group": "F-43m", "property": "point defect", "of": {"defect": "Mn on Mg's site"}, "method": {"name": "r²SCAN supercell at one k-point, searched from several starting structures in PBEsol, corrected for its size, and set against HSE06's band edges", "program": "VASP 6.6.1, with our DFT code for the band edges and the permittivity, and pydefect 0.10.1 for the correction", "known_error": "Twenty-nine levels of Ti to Cu, nearly all in tetrahedral semiconductors, were 0.2 eV from measured ones on average, but both in gaps of over 3.5 eV were 0.8 too high; formation energies were 0.5 eV off for Schottky and Frenkel pairs, nearly all in halides, and a like calculation of neutral oxygen vacancies was 0.8 eV off."}, "notes": ["Aligned by the mean electrostatic potential, HSE06's valence-band top lies 0.44 eV below r²SCAN's, and its conduction-band bottom 0.04 eV below r²SCAN's, whose gap is 4.13 eV with the supercell's settings. Unless it is said below, a deep level stays put while those edges move, so its depth changes by that edge's shift.", "Where Mn has a partly filled d or f shell, its levels are less sure, since r²SCAN misplaces such a shell.", "The remaining notes are on the crystal's structure and ground state.", "The gap in r²SCAN is typically 20 to 30% too narrow, by our tests."], "caution": "Some of these results are doubtful; see the notes after them.", "values": {"host_band_gap_eV": 4.53, "stable_charges": [1, 0], "transition_levels": [{"charges": "+1/0", "above_valence_band_eV": 0.72, "below_conduction_band_eV": 3.81}], "formation_energy_with_fermi_level_at_valence_band_top_eV": {"+3": 0.22, "+2": -0.43, "+1": -0.46, "0": 0.26, "-1": 5.19}, "formation_energy_with_fermi_level_in_mid_gap_eV": 0.26, "growth_for_these_energies": {"favours_the_defect": "most", "chemical_potentials_from_elements_at_0_K_eV": {"Mn": -2.35, "Mg": -3.24}, "in_equilibrium_with": ["solid Mg₅MnS₆ from Alexandria"]}, "unpaired_electrons": {"+1": 4, "0": 5}, "capture_of_a_carrier": {"charge_before": 1, "captures": "electron", "zero_phonon_line_eV": 3.81, "relaxation_energy_eV": 0.55, "mean_phonon_energy_meV": 40, "huang_rhys_factor": null, "classical_barrier_to_nonradiative_capture_eV": null, "emission_peak_if_radiative_eV": 3.26, "emission_width_at_300_K_eV": 0.43}}, "structure": {"cell": {"a": 5.663}, "sites": [["Mg", "4a", 0, 0, 0], ["S", "4c", 0.25, 0.25, 0.25]], "relaxed_in": "r²SCAN", "starting_structure": "a calculated one from the Open Quantum Materials Database"}, "ground_state": {"method": "r²SCAN", "program": "our DFT code", "energy_above_hull_meV_per_atom": 31, "magnetic_order": "none"}, "notes_on_the_results": {"notes": ["Charges from +3 to −3 were calculated, in a supercell of 54 atoms whose images lie 12.0 Å apart. There, at one mean-value k-point, away from Γ, VASP relaxed 36 defect structures with PBEsol, and then, with r²SCAN, the best at each charge that the defect held. A relaxation stops, often at its first step in the second functional, once it is predicted to gain under 4 meV more in the first or 8 meV in the second, and that gain is counted. One that runs out of steps may have up to 50 meV left. The size correction (after Kumagai and Oba) uses a static permittivity of 6.2.", "No negative state was found to be stable in the gap (though the crossing (0/−1) lies only 0.40 eV inside the conduction band).", "At a charge of +1, with four unpaired electrons and 95% of the atoms' spin on one Mn, it has 4 S at 2.34 to 2.37 Å, where Mg had 4 S at 2.45 Å. At a charge of 0, with five unpaired electrons and 98% of the atoms' spin on one Mn, it has 4 S at 2.45 Å, where Mg had 4 S at 2.45 Å.", "At a charge of +1 the defect can capture an electron from the conduction-band bottom, which frees 3.81 eV. The atoms then move, by 2.0 amu^½ Å in mass-weighted distance, and give 0.55 eV to phonons, so the emission peaks at 3.26 eV. Of that relaxation, 0.18 eV is the correction for the cell's size, mostly for the ions' polarisation beyond it. The motion and its forces are only those within the cell. By the forces that set off that motion, the phonons' mean energy is 40 meV. That makes the band 0.35 eV wide at half its height in the cold, and 0.43 eV at 300 K. The classical barrier to capture and the Huang–Rhys factor are too sensitive to the small forces that were left on the initial structure to be given. Any error in HSE06's gap passes into these energies. Stiff modes rule the phonons' mean energy, so a Huang–Rhys factor made from it would be a lower bound. This isn't the light of a transition within Mn's own d or f shells, which wasn't calculated. In our tests in GaN, this method's emission peaks were 0.15 to 0.9 eV too low.", "With the Fermi level at the valence-band top, the formation energy is 10.89 eV at a charge of −2 and 16.81 eV at −3. By these runs those charges are never stable, and in a larger cell the defect may not keep them.", "Elemental Mn is taken as antiferromagnetic, body-centred cubic δ-Mn. That came out below α-Mn, the real form at room temperature, in the collinear magnetic orders that we calculated. With the Fermi level less than 0.46 eV above the valence-band top its energy is below zero, so it would form until it had pushed the Fermi level back.", "The size correction reaches 2.5 eV, so the energy at a charge of +3 is less sure. Only the nearest neighbours are listed, so longer bonds may be left out. HSE06 often makes so wide a gap too narrow, by a few tenths of an eV or, in the widest, by over 2 eV, so levels may lie further from one edge or both than is given, and one just inside the true gap may be missed. The edges' error also passes into the formation energies of charged states, and of those with a shallow or localised carrier.", "The remaining notes are on the crystal's structure and ground state.", "The crystal lies 31 meV per atom above another structure of this formula, a measured one (COD 9008672) in space group Fm-3m."]}, "run_times": {"this_property": ["Our DFT code, r²SCAN single point (2 atoms, 6×6×6 k-mesh): 3 s on 4 vCPUs (Intel Xeon Platinum 8488C).", "Our DFT code, HSE06 single point with band energies (2 atoms, 5×5×5 k-mesh, bands at 2 k-points): 6 s on 16 vCPUs (AMD EPYC).", "Our DFT code, r²SCAN single point with band energies (2 atoms, 7×7×7 k-mesh, bands at 4 k-points): 3 s on 4 vCPUs (AMD EPYC 9R45).", "Our DFT code, r²SCAN DFPT Γ-point phonons, permittivity and Born charges with their ground state (2 atoms, 6×6×6 k-mesh, further k-points of its own for the field's response): 6 s on 4 vCPUs (Intel Xeon 6975P-C).", "pydefect, finite-size charge corrections, 39 runs: 2 to 3 s each on 4 vCPUs (AMD EPYC), summing to 82 s.", "Its runs, timed or not, include those on the perfect crystal, and any on an element, but not those behind its hull of competing phases."]}}